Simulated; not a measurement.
{"formula": "La3Mg3AuTl2", "space_group": "P-62m", "property": "electric field gradients and quadrupole couplings", "method": {"name": "r²SCAN", "program": "dft", "known_error": "These runs use's own PAW data, which differ from the ground state's."}, "notes": ["The gradients are for atoms at rest. Vzz is the tensor's principal value of largest size. A coupling is the size of eQVzz/h, for the isotope's tabulated quadrupole moment Q (Stone, IAEA, INDC(NDS)-0833, 2021).", "Spin–orbit coupling is left out, which can move the gradients at and beside Au and Tl. In our tests it moved some heavy elements' by next to nothing, and Bi's in Bi₂Se₃ by over half.", "We haven't compared a gradient at Tl with measurement, so the known error doesn't cover it."], "caution": "Some of these results are doubtful; see the notes after them.", "structure": {"cell": {"a": 7.804, "c": 4.715}, "sites": [["La", "3f", 0.407, 0, 0], ["Mg", "3g", 0.7698, 0, 0.5], ["Au", "1a", 0, 0, 0], ["Tl", "2d", "1/3", "2/3", 0.5]], "relaxed_in": "r²SCAN", "starting_structure": "a calculated one from the Open Quantum Materials Database"}, "values": {"sites": {"La": {"Vzz_1e21_V_per_m2": 7.12, "asymmetry": 0.7, "isotope": "139La", "quadrupole_coupling_size_MHz": 35.5, "highest_NQR_line_MHz": 7.2}, "Mg": {"Vzz_1e21_V_per_m2": -0.18, "asymmetry": 0.16, "isotope": "25Mg", "quadrupole_coupling_size_MHz": 0.861, "highest_NQR_line_MHz": 0.257}, "Au": {"Vzz_1e21_V_per_m2": -6.97, "asymmetry": 0.0, "Vzz_axis": "along c", "isotope": "197Au", "quadrupole_coupling_size_MHz": 92.2, "highest_NQR_line_MHz": 46.1}, "Tl": {"Vzz_1e21_V_per_m2": -23.0, "asymmetry": 0.0}}}, "ground_state": {"method": "r²SCAN", "program": "dft", "energy_above_hull_meV_per_atom": 5, "magnetic_order": "none"}, "notes_on_the_results": {"notes": ["By Löwdin's projections in the DFT code, Au's d orbitals hold 9.67 electrons, and dxy + dx²−y² − (dxz + dyz)/2 − dz² is −0.04, with z along the axis of Vzz. These counts move charge from anions to cations, so they compare only between sites with like neighbours, and to about 0.03 electron. A positive imbalance makes Vzz more positive, but uneven p orbitals, which aren't counted, often outweigh it.", "The gradient at Au is less sure than the known error says. Those of linear gold(I) were 11 to 38% too small, and those of square-planar gold(III) up to 1.9 mm/s off, most of all where the measured one is near zero.", "At La, Mg and Tl, a coarser mesh of k-points may change the gradient by up to a quarter, or by 0.04 × 10²¹ V/m² where it is small."]}, "run_times": {"this_property": ["r²SCAN single point with electric field gradients (9 atoms, 2,057 k-points): 4.1 min on 4 vCPUs (Intel Xeon).", "r²SCAN single point with electric field gradients on a coarser k-mesh as a check (9 atoms, 896 k-points): 47 s on 4 vCPUs (Intel Xeon).", "r²SCAN single point (9 atoms, 539 k-points): 45 s on 4 vCPUs (Intel Xeon).", "Together these used 23 vCPU-minutes."]}}